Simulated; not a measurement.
{"formula": "Pt2PdIn", "space_group": "P2_1/m", "property": "Bader charges", "method": {"name": "r²SCAN, with Bader's analysis of the density", "program": "our DFT code", "known_error": "In our tests on over 100 crystals, our DFT code's and VASP's mean charges of an element differed by 0.01 e in the median, and by about 0.3 e at most, in perchlorates, where our DFT code's match a calculation with all the electrons."}, "notes": ["Sites are numbered by element in the order of the structure's list, and are given only where an element's atoms differ by 0.05 e or more.", "A Bader charge is not an oxidation state: in a salt it's usually smaller, and in an alloy it also counts how the atoms share the space.", "Our own script averages the atoms' charges, and gives any maximum of the density on a bond between two like atoms of a non-metal or metalloid to those atoms.", "Electrons between the atoms, as in an electride, count as an atom's unless the density has a maximum there.", "The values leave out spin–orbit coupling."], "caution": "The crystal's structure or ground state is in some doubt; see the notes after the results.", "structure": {"cell": {"a": 5.588, "b": 4.126, "c": 5.652, "beta": 95.02}, "sites": [["Pt", "2e", 0.1173, 0.25, 0.3822], ["Pt", "2e", 0.6209, 0.25, 0.3564], ["Pd", "2e", 0.1428, 0.25, 0.8778], ["In", "2e", 0.6535, 0.25, 0.8515]], "relaxed_in": "r²SCAN", "starting_structure": "a calculated one from the Alexandria database"}, "values": {"mean_charges_e": {"Pt": -0.39, "Pd": -0.18, "In": 0.96}, "charges_of_unlike_sites_e": {"Pt1": -0.31, "Pt2": -0.47}, "mean_basin_volumes_Å3": {"Pt": 17.7, "Pd": 15.7, "In": 13.8}}, "ground_state": {"method": "r²SCAN", "program": "our DFT code", "energy_above_hull_meV_per_atom": 50, "magnetic_order": "none"}, "notes_on_the_results": {"notes": ["The remaining notes are on the crystal's structure and ground state.", "Another structure of this formula, one from Alexandria in space group P4/mmm, lies 45 meV per atom below the crystal."]}, "run_times": {"this_property": ["Our DFT code, r²SCAN single point with Bader charges (8 atoms, 660 k-points): 19 s on 16 vCPUs (Intel Xeon)."]}}